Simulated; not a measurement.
{"title": "Diffusion of Ru through RhAl, by Rh vacancies", "series": ["Guests in RhAl, on the Rh site", "Ru in intermetallic compounds, on a host atom's site"], "method": "Plane-wave PAW DFT in our DFT code, in a neutral periodic cell of the ideal crystal, of fixed size, at 0 K, with no zero-point energy or spin–orbit coupling. The learned potential PET-OMat-S 1.0 proposed starting structures, and gives none of the values. r²SCAN relaxed them with quicker settings: a 2×2×2 k-mesh, a smearing of 0.2 eV, coarser grids, larger cores for a host's late metals, and plane waves that fade out around 390 eV. r²SCAN's energies are single points at those structures, on a 8×8×8 mesh (interpolated from a coarser one) with that cutoff at 450 eV and a search for lower electronic and magnetic states, and are extrapolated from a smearing of 0.1 eV to none. PBEsol, RPBE and optB86b-vdW gave single points on the coarse mesh, with spin only where r²SCAN has moments and with those structures stretched to each one's own lattice, and take r²SCAN's correction for the mesh.", "search": "The potential found 5 forms and tried 24 paths between them. r²SCAN then made 6 relaxations, screened the saddles that could matter by single points, and made 2 climbing-image elastic bands, from bent starts. No saddle's vibrations were calculated. The search allows one vacancy, within 5.4 Å of the guest, and at most one host atom on a wrong site, so it leaves out clusters of vacancies. This is diffusion through the perfect lattice, while in a real film grain boundaries are often much faster.", "definitions": "The migration barrier is the highest saddle of the lowest path found on which the guest can travel without end, over the defect's lowest form. The pair has to travel as a whole, so the vacancy must also get round the guest, or leave it and come back. A binding energy is positive where the two attract. The activation energies are the highest saddle over the lone guest on its site, with and without the cost of making the vacancy, and hold at low temperature while few guests are paired. But where a vacancy costs less than the binding energy, most guests on these sites are paired in equilibrium, so the one with equilibrium vacancies counts from the pair, and equals the migration barrier. Clusters aren't allowed for. A guest that prefers another sort of site has to pay that difference too. A removed host atom goes to a reservoir at either of two limits. Each is where the host meets that pure element (face-centred cubic Rh; face-centred cubic Al) or, if that comes first, where the other element's vacancies cost nothing. Each method has its own limits, which are named as in r²SCAN. These are outer bounds, which ignore antisites, the host's other compounds and any that the guest would form. A relaxation volume is by how much the defect would swell a free crystal, and directions are on the conventional cell's three axes.", "known_errors": "Against measurements, the main method's activation energies with equilibrium vacancies, taken at a pure element's chemical potential or midway between the two and not at these records' narrower limits, were 51% off on average (2.25 eV, and at worst 101% too high, for Mo in MoSi₂) for 10 cases in TiC, ZrC, NbC, NiAl, MoSi₂, TiSi₂, CoSi₂ and TiN, and 9 were too high. That misses our mark for the values. The other functionals erred alike. The cell's size and the search's limits explain a part. The rest, which wasn't tested, is probably that real samples are off stoichiometry, and diffuse by clusters of defects or along boundaries. So diffusion in a real film may be many decades faster. The barrier wasn't checked apart from the other terms. In tests, a final mesh 1.6 times as dense moved 9 barriers by 0.01 eV on average (0.4% of their size, and 0.03 eV at most), and 21 vacancies' formation energies by 0.03 eV on average (1.4% of their size, and 0.13 eV at most). Cells of twice the size moved 14 barriers by 0.09 eV on average (3.0% of their size, and 0.39 eV at most), and 12 vacancies' formation energies by 0.07 eV on average (2.3% of their size, and 0.29 eV at most). VASP in our DFT code's place moved 7 barriers by 0.01 eV on average (0.3% of their size, and 0.02 eV at most), and 4 vacancies' formation energies by 0.01 eV on average (0.3% of their size, and 0.02 eV at most). The search can miss a lower path or form. Of 53 routes that a test searched again, twice as hard and with other potentials, 4 ended with a saddle or a resting form over 0.1 eV lower, and 2 with one that much higher, by up to 23% of the barrier. Binding energies are less sure in proportion. The denser mesh moved 7 of them by 0.03 eV on average (9% of their size, and 0.06 eV at most), and the larger cells moved 10 by 0.04 eV (10%, and 0.14 eV at most).", "host": {"name": "RhAl", "structure": "CsCl type", "space_group": "Pm-3m (221)", "r²SCAN lattice constants, Å": [2.979, 2.979, 2.979], "r²SCAN bulk modulus, GPa": 213, "supercell": "108 sites, at least 12.64 Å from their images", "formation energy, eV per atom": {"r²SCAN": -1.16, "PBEsol": -1.09, "RPBE": -1.06, "optB86b-vdW": -1.07}, "r²SCAN mean Bader charges, e": {"Rh": -2.15, "Al": 2.15}, "r²SCAN chemical potentials, in eV from the pure elements'": {"Rh-rich (where Al vacancies cost nothing)": {"Rh": -0.2, "Al": -2.13}, "Al-rich (where Rh vacancies cost nothing)": {"Rh": -1.98, "Al": -0.34}}}, "values": {"migration barrier, eV": {"r²SCAN": 4.18, "PBEsol": 4.04, "RPBE": 3.68, "optB86b-vdW": 3.86}, "vacancy's formation energy, eV": {"against pure Rh": {"r²SCAN": 1.98, "PBEsol": 1.94, "RPBE": 1.82, "optB86b-vdW": 1.85}, "Rh-rich (where Al vacancies cost nothing)": {"r²SCAN": 1.78, "PBEsol": 1.94, "RPBE": 1.59, "optB86b-vdW": 1.73}, "Al-rich (where Rh vacancies cost nothing)": {"r²SCAN": 0.0, "PBEsol": 0.0, "RPBE": 0.0, "optB86b-vdW": 0.0}}, "activation energy with equilibrium vacancies, eV": {"Rh-rich (where Al vacancies cost nothing)": {"r²SCAN": 6.03, "PBEsol": 6.04, "RPBE": 5.33, "optB86b-vdW": 5.66}, "Al-rich (where Rh vacancies cost nothing)": {"r²SCAN": 4.25, "PBEsol": 4.11, "RPBE": 3.75, "optB86b-vdW": 3.93}}, "binding energy of the lowest pair, eV": {"r²SCAN": -0.06, "PBEsol": -0.06, "RPBE": -0.06, "optB86b-vdW": -0.07}, "activation energy at a fixed concentration of vacancies, eV": {"r²SCAN": 4.25, "PBEsol": 4.11, "RPBE": 3.75, "optB86b-vdW": 3.93}, "r²SCAN binding energy of a pair 5.16 Å apart, partly with the quicker settings, eV": -0.06, "the path's highest hop that moves the guest": {"in which": "the guest moves 3.04 Å", "its top over the lowest pair, eV": {"r²SCAN": 4.18, "PBEsol": 4.04, "RPBE": 3.68, "optB86b-vdW": 3.86}}, "directions": "That barrier is for travel in all three dimensions.", "agreement": "r²SCAN, PBEsol, RPBE and optB86b-vdW put the migration barrier from 3.68 to 4.18 eV, a spread of 12% of r²SCAN's value."}, "rates": {"about": "Each is log₁₀ of a rate in s⁻¹, as ν exp(−E/kT) with that functional's energy. ν is 4.6 THz, the frequency in a sine-shaped well of the limiting hop's r²SCAN height, length and mass. That leaves out the entropy and the number of equivalent hops, which can add two or more decades, and an error of 0.1 eV is 0.75 decades at 400 °C.", "one pair's passages over the highest saddle": {"100 °C": {"r²SCAN": -43.9, "PBEsol": -41.9, "RPBE": -37.1, "optB86b-vdW": -39.5}, "400 °C": {"r²SCAN": -18.7, "PBEsol": -17.6, "RPBE": -14.9, "optB86b-vdW": -16.3}, "800 °C": {"r²SCAN": -7.0, "PBEsol": -6.3, "RPBE": -4.6, "optB86b-vdW": -5.5}}}, "the lowest form, in r²SCAN": {"form": "The guest is on a site of Rh, 0.01 Å from its centre. Empty site: Rh (4.2 Å from the guest).", "guest's nearest atoms' distances, Å": {"Al": [2.56, 2.56, 2.56, 2.56, 2.57, 2.57, 2.58, 2.59], "Rh": [2.99, 2.99, 2.99, 2.99, 3.0, 3.0]}, "guest's Bader charge, e": -2.36, "guest's Bader volume, Å³": 22.6, "guest's moment, μB": 0.0, "relaxation volume, Å³": -4.6, "atoms around the guest (x y z from it, Å)": "Al 1.47 1.48 -1.48; Al -1.48 1.48 1.47; Al 1.47 -1.48 -1.48; Al -1.48 -1.48 1.47; Al -1.49 1.47 -1.49; Al -1.49 -1.47 -1.49; Al 1.52 1.43 1.52; Al 1.52 -1.43 1.52; Rh 2.99 0.00 -0.04; Rh -0.04 0.00 2.99; Rh 0.00 2.99 0.00; Rh 0.00 -2.99 -0.01; Rh -3.00 0.00 -0.01; Rh -0.01 0.00 -3.00"}, "the highest saddle, in r²SCAN": {"on a hop in which": "the guest moves 3.04 Å", "guest's nearest atoms' distances, Å": {"Al": [2.33, 2.34, 2.34, 2.34]}, "guest's Bader charge, e": -1.74, "guest's Bader volume, Å³": 24.0, "guest's moment, μB": 0.0, "relaxation volume, Å³": 1.7, "atoms around the guest (x y z from it, Å)": "Al 1.65 1.65 0.00; Al 1.65 -1.66 0.00; Al -1.66 1.65 0.00; Al -1.65 -1.65 0.00; Rh 2.97 0.00 -1.48; Rh 2.97 0.00 1.48; Rh 0.00 2.97 -1.48; Rh 0.00 2.97 1.48; Rh 0.00 -2.98 -1.48; Rh 0.00 -2.98 1.48; Rh -2.98 0.00 -1.48; Rh -2.98 0.00 1.48"}, "path": {"about": "Energies here are r²SCAN's with the quicker settings, over form A, which is the lowest with the final ones. These hops can be repeated without end, and each round advances the guest by 2.11 Å along [1 0 -1] on average.", "forms": {"A": {"energy, eV": 0.0, "form": "The guest is on a site of Rh, 0.01 Å from its centre. Empty site: Rh (4.2 Å from the guest)."}, "B": {"energy, eV": 0.16, "form": "The guest is on a site of Rh, 0.03 Å from its centre. Empty site: Rh (3.0 Å from the guest)."}}, "hops": [{"from": "A", "to": "B", "in which": "an atom of Rh moves 3.05 Å", "top, eV": 3.54}, {"from": "B", "to": "B", "in which": "the guest moves 3.04 Å", "top, eV": 4.26}, {"from": "B", "to": "A", "in which": "an atom of Rh moves 3.05 Å", "top, eV": 3.54}]}, "run_times": ["r²SCAN relaxation of the perfect supercell, in our DFT code (108 atoms): 87 s on 16 vCPUs (AMD EPYC).", "r²SCAN single points at the full cutoff, on the fine mesh with a search for lower electronic states, and on the coarse mesh, in our DFT code, 5 runs (107 to 108 atoms): 43 to 52 s each on one H100.", "single points in PBEsol, RPBE, optB86b-vdW, in our DFT code, 4 runs (107 to 108 atoms): 11 to 22 s each on one H100.", "relaxations of a reference crystal or molecule in each functional, in our DFT code, 8 runs (1 to 2 atoms): 5 to 16 s each on 8 vCPUs (AMD EPYC).", "a search for forms and paths with the learned potential PET-OMat-S 1.0, which only proposes structures (107 atoms): 281 s on 8 vCPUs (Intel Xeon).", "a stretch of the search for the lowest path, which is many r²SCAN relaxations and elastic bands, in our DFT code (107 atoms): 43 s on one H100.", "a search for single sites' forms with the learned potential PET-OMat-S 1.0, which only proposes structures, 2 runs (107 to 108 atoms): 56 to 233 s each on 4 vCPUs (AMD EPYC).", "r²SCAN relaxations of one site, in our DFT code, 2 runs (107 to 108 atoms): 32 to 103 s each on 8 vCPUs (AMD EPYC, AMD EPYC 9755)."]}